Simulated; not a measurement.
{"formula": "C10H10K2O8S2", "space_group": "P2_1/c", "property": "Bader charges", "method": {"name": "r²SCAN+rVV10, with Bader's analysis of the density", "program": "our DFT code", "known_error": "In our tests on over 100 crystals, our DFT code's and VASP's mean charges of an element differed by 0.01 e in the median, and by about 0.3 e at most, in perchlorates, where our DFT code's match a calculation with all the electrons."}, "notes": ["Sites are numbered by element in the order of the structure's list, and are given only where an element's atoms differ by 0.05 e or more.", "A Bader charge is not an oxidation state: in a salt it's usually smaller, and in an alloy it also counts how the atoms share the space.", "Our own script averages the atoms' charges, and gives any maximum of the density on a bond between two like atoms of a non-metal or metalloid to those atoms.", "The remaining notes are on the crystal's structure and ground state.", "The gap in r²SCAN+rVV10 is typically 20 to 30% too narrow, by our tests."], "structure": {"cell": {"a": 11.03, "b": 8.271, "c": 7.927, "beta": 103.79}, "sites": [["K", "4e", 0.0268, 0.2282, 0.1976], ["H", "4e", 0.1524, 0.5507, 0.5618], ["H", "4e", 0.182, 0.0309, 0.9002], ["H", "4e", 0.2992, 0.2103, 0.4704], ["H", "4e", 0.3517, 0.6492, 0.6287], ["H", "4e", 0.4314, 0.0847, 0.8847], ["C", "4e", 0.3624, 0.6058, 0.05], ["C", "4e", 0.393, 0.179, 0.4636], ["C", "4e", 0.4091, 0.7588, 0.0894], ["C", "4e", 0.4371, 0.0195, 0.5031], ["C", "4e", 0.4679, 0.205, 0.918], ["O", "4e", 0.1336, 0.0436, 0.9874], ["O", "4e", 0.1369, 0.5122, 0.8925], ["O", "4e", 0.1572, 0.7173, 0.1165], ["O", "4e", 0.2158, 0.0613, 0.6951], ["S", "4e", 0.2069, 0.5659, 0.0639]], "relaxed_in": "r²SCAN+rVV10", "starting_structure": "a measured one from the Crystallography Open Database"}, "values": {"mean_charges_e": {"K": 0.89, "H": 0.3, "C": -0.05, "O": -1.38, "S": 3.38}, "charges_of_unlike_sites_e": {"H1": 0.61, "H2": 0.62, "H3": 0.08, "H4": 0.08, "H5": 0.08, "C1": -0.2, "C2": -0.02, "C3": -0.01, "C4": 0.0, "C5": -0.01, "O1": -1.25, "O2": -1.42, "O3": -1.43, "O4": -1.42}, "mean_basin_volumes_Å3": {"K": 19.1, "H": 4.5, "C": 11.2, "O": 17.7, "S": 5.1}}, "ground_state": {"method": "r²SCAN+rVV10", "program": "our DFT code", "energy_above_hull_meV_per_atom": 150, "magnetic_order": "none"}, "run_times": {"this_property": ["Our DFT code, r²SCAN+rVV10 single point with Bader charges (64 atoms, 60 k-points): 46 s on 16 vCPUs (AMD EPYC)."]}}